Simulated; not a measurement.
{"formula": "LaY2Au6", "space_group": "Immm", "property": "Bader charges", "method": {"name": "r²SCAN, with Bader's analysis of the density", "program": "our DFT code", "known_error": "In our tests on over 100 crystals, our DFT code's and VASP's mean charges of an element differed by 0.01 e in the median, and by about 0.3 e at most, in perchlorates, where our DFT code's match a calculation with all the electrons."}, "notes": ["Sites are numbered by element in the order of the structure's list, and are given only where an element's atoms differ by 0.05 e or more.", "A Bader charge is not an oxidation state: in a salt it's usually smaller, and in an alloy it also counts how the atoms share the space.", "Our own script averages the atoms' charges, and gives any maximum of the density on a bond between two like atoms of a non-metal or metalloid to those atoms.", "Electrons between the atoms, as in an electride, count as an atom's unless the density has a maximum there.", "The values leave out spin–orbit coupling."], "values": {"mean_charges_e": {"La": 1.67, "Y": 1.82, "Au": -0.89}, "charges_of_unlike_sites_e": {"Au1": -1.07, "Au2": -0.79}, "mean_basin_volumes_Å3": {"La": 21.8, "Y": 15.0, "Au": 25.9}}, "structure": {"cell": {"a": 3.766, "b": 7.542, "c": 14.599}, "sites": [["La", "2a", 0, 0, 0], ["Y", "4j", 0.5, 0, 0.3588], ["Au", "4h", 0, 0.1824, 0.5], ["Au", "8l", 0, 0.3079, 0.3213]], "relaxed_in": "r²SCAN", "starting_structure": "a calculated one from the Alexandria database"}, "ground_state": {"method": "r²SCAN", "program": "our DFT code", "energy_above_hull_meV_per_atom": 84, "magnetic_order": "none"}, "run_times": {"this_property": ["Our DFT code, r²SCAN single point with Bader charges (9 atoms, 540 k-points): 48 s on 4 vCPUs (Intel Xeon)."]}}